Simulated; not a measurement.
{"formula": "Ti3TeO8", "space_group": "P1", "property": "Pockels effect", "method": {"name": "r²SCAN perturbation theory for χ⁽²⁾, the Raman tensors, the Born charges and the vibrations at Γ, in a clamped cell at 0 K and at low optical frequency", "program": "The DFT code, with our own scripts for combining those by Veithen, Gonze and Ghosez's formula", "known_error": "In our tests on ten bulk crystals with gaps over 1.5 eV in r²SCAN, a main entry was typically 16% from the measured one and 0.6 to 1.3 times it, but three or four times off against films of AlN and GaN, and other entries were rougher."}, "notes": ["r is in Voigt's notation, with x along a and y in the plane of a and b. Symmetry gives the entries that aren't listed, and all change sign in the inverted crystal.", "Each largest value is over all polarisations of the light and directions of the field. The field's sense, which isn't given, is the one that makes r positive, and its parts' signs follow that.", "A field E changes the refractive index n by −n³rE/2.", "The electrons' and the ions' parts are given for the six largest entries only.", "The values leave out spin–orbit coupling.", "The remaining notes are on the crystal's structure and ground state.", "In a wide-gap oxide of Ti, V, Nb, Ta, Mo or W, the gap in r²SCAN is typically 0 to 15% below the measured edge of absorption, by our tests."], "values": {"largest_r_pm_per_V": 6.06, "largest_n3r_pm_per_V": 35.4, "largest_n3r_over_the_permittivity_along_the_field_pm_per_V": 4.31, "of_the_largest_r": {"light_polarised": "at θ = 66° from z and φ = −84° from x", "field": "at θ = 84° from z and φ = 67° from x", "electrons_part_pm_per_V": 2.19, "ions_part_pm_per_V": 3.87, "clamped_permittivity_along_the_field": 11.8, "vibrations_that_give_most": [{"frequency_cm-1": 712, "part_pm_per_V": 0.92, "kinetic_energy": "74% on O and 25% on Ti"}, {"frequency_cm-1": 307, "part_pm_per_V": 0.59, "kinetic_energy": "82% on O and 15% on Ti"}]}, "of_the_largest_n3r_over_the_permittivity": {"light_polarised": "at θ = 76° from z and φ = −93° from x", "field": "at θ = 74° from z and φ = −82° from x", "refractive_index": 1.821, "r_pm_per_V": 4.78, "electrons_part_pm_per_V": 2.37, "ions_part_pm_per_V": 2.41, "clamped_permittivity_along_the_field": 6.66, "vibrations_that_give_most": [{"frequency_cm-1": 712, "part_pm_per_V": 1.15, "kinetic_energy": "74% on O and 25% on Ti"}, {"frequency_cm-1": 673, "part_pm_per_V": 0.37, "kinetic_energy": "75% on O and 24% on Ti"}]}, "r_pm_per_V": {"r22": 4.52, "r42": -2.65, "r31": -2.3, "r11": -2.22, "r41": -2.1, "r51": 2.1, "r43": -1.7, "r53": -1.26, "r32": -1.22, "r21": 1.21, "r23": -0.62, "r12": -0.59, "r13": 0.58, "r52": 0.41, "r63": -0.31, "r62": -0.28, "r33": -0.08, "r61": -0.03}, "electrons_parts_pm_per_V": {"r22": 2.0, "r42": -1.09, "r31": -0.96, "r11": -0.22, "r41": -0.33, "r51": 0.82}, "ions_parts_pm_per_V": {"r22": 2.52, "r42": -1.56, "r31": -1.34, "r11": -2.0, "r41": -1.77, "r51": 1.28}, "refractive_indices_for_light_polarised": {"at θ = 78° from z and φ = −59° from x": 1.777, "at θ = 33° from z and φ = −168° from x": 1.848, "at θ = 60° from z and φ = 38° from x": 1.998}}, "structure": {"cell": {"a": 5.385, "b": 5.452, "c": 7.682, "alpha": 84.19, "beta": 85.38, "gamma": 76.59}, "sites": [["Ti", "1a", 0, 0, 0], ["Ti", "1a", 0.1795, 0.4974, 0.7524], ["Ti", "1a", 0.4777, 1.0038, 0.2561], ["Te", "1a", 0.7536, 0.4003, 0.4919], ["O", "1a", 0.0982, 0.1935, 0.8117], ["O", "1a", 0.0973, 0.678, 0.9435], ["O", "1a", 0.1498, 0.0395, 0.1947], ["O", "1a", 0.5214, 0.4858, 0.6837], ["O", "1a", 0.4903, 0.2165, 0.4125], ["O", "1a", 0.6211, 0.6725, 0.3305], ["O", "1a", 0.6591, 0.0794, 0.0567], ["O", "1a", 0.971, 0.624, 0.5826]], "relaxed_in": "r²SCAN", "starting_structure": "a calculated one from the Alexandria database"}, "ground_state": {"method": "r²SCAN", "program": "dft", "energy_above_hull_meV_per_atom": 137, "magnetic_order": "none"}, "notes_on_the_results": {"notes": ["The electrons' response keeps r²SCAN's own gap, which is about 3.8 eV on its k-mesh, though a mesh can miss the band edges. The cell is clamped, as above its acoustic resonances, so the part that a piezoelectric strain adds is left out.", "The product n³r is largest for about the same light and field as r."]}, "run_times": {"this_property": ["r²SCAN DFPT Raman tensors and χ⁽²⁾ with their ground state (12 atoms, 18 k-points, 48-point k-mesh for the density and further k-points of its own for the field's response): 81 s on 16 vCPUs (Intel Xeon).", "r²SCAN DFPT Γ-point phonons, permittivity and Born charges with their ground state (12 atoms, 60 k-points, further k-points of its own for the field's response): 53 s on 16 vCPUs (Intel Xeon).", "Together these used 36 vCPU-minutes."]}}